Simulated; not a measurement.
{"formula": "Ni3FeSe4", "space_group": "P-43m", "property": "relaxed structure and formation energy", "method": {"name": "r²SCAN", "program": "dft", "known_error": "On magnetic metals in our tests, it missed measured formation enthalpies by 0.08 eV per atom and volumes by 2% on average. Its competing phases and elements may have used any of our builds. Put on one zero, their energies agreed within 0.13 meV per atom in nine of ten, but about one magnetic run in fifty ended in another state."}, "notes": ["The hull is built from a list of measured and predicted phases of these elements, in the same method. Most of those were relaxed by a learned potential and then loosely by DFT, which in a few left the potential's cell as it was.", "In our tests the cohesive energies of 22 transition metals missed by 0.4 eV per atom on average, and a compound carries its elements' errors in proportion.", "The states at the Fermi level are averaged over about 0.1 eV.", "The formation energy is relative to ferromagnetic fcc Ni, ferromagnetic bcc Fe and trigonal Se.", "Our list of phases has no other structure of this formula, so none was compared.", "Without a U, r²SCAN can turn an insulating sulfide or selenide with moments into a metal, as r²SCAN did GaV₄S₈ in our tests, though most such metals had no gap in HSE06 either.", "r²SCAN can give a metal moments that are too large, or that the real one lacks, and can choose the wrong order."], "caution": "Some of these results are doubtful; see the notes after them.", "structure": {"cell": {"a": 5.376}, "sites": [["Ni", "3c", 0, 0.5, 0.5], ["Fe", "1b", 0.5, 0.5, 0.5], ["Se", "4e", 0.2481, 0.2481, 0.2481]], "relaxed_in": "r²SCAN", "before_relaxation": {"source": "a calculated one from the Open Quantum Materials Database", "space_group": "P-43m", "cell": {"a": 5.367}, "sites": [["Ni", "3c", 0, 0.5, 0.5], ["Fe", "1b", 0.5, 0.5, 0.5], ["Se", "4e", 0.2509, 0.2509, 0.2509]]}}, "values": {"formation_energy_eV_per_atom": -0.327, "energy_above_hull_meV_per_atom": 37, "cohesive_energy_eV_per_atom": 3.92, "band_gap_eV": 0.0, "states_at_fermi_level_per_eV_per_atom": 0.53, "unenhanced_sommerfeld_coefficient_mJ_per_K2_per_mol_of_atoms": 1.24, "density_g_per_cm3": 5.86, "volume_Å3_per_atom": 19.42, "magnetic_order": "ferrimagnetic", "kind_of_order_is_decided_in_this_method": true, "net_moment_μB_per_formula_unit": 0.11, "dimensions_of_bonding": 3, "is_polar": false, "nearest_neighbours_Å": {"Ni–Se": 2.33, "Fe–Se": 2.35}, "neighbours": {"Ni": "4 Se at 2.33 Å and 2 Fe at 2.69 Å [NiSe₄ tetrahedron]", "Fe": "4 Se at 2.35 Å and 6 Ni at 2.69 Å [FeSe₄ tetrahedron]", "Se": "3 Ni at 2.33 Å and 1 Fe at 2.35 Å"}, "shortest_distances_of_other_pairs_Å": {"Ni–Ni": 3.8}, "lowest_mixture_of_other_formulas": [{"formula": "NiSe", "space_group": "P6_3/mmc", "share_of_atoms": 0.75, "formation_energy_eV_per_atom": -0.348, "structure_is_from": "the Materials Project"}, {"formula": "FeSe", "space_group": "P4/nmm", "share_of_atoms": 0.25, "formation_energy_eV_per_atom": -0.411, "structure_is_from": "the Materials Project"}], "energy_above_that_mixture_meV_per_atom": 37}, "notes_on_the_results": {"notes": ["A learned potential took the relaxation's first steps, and DFT finished it. Its relaxation looked for no distortion of lower symmetry, except any that an order of spins or orbitals brings. A separate calculation of its harmonic phonons, in the same method, gave an imaginary mode. That may mean that the crystal would distort at 0 K, but in a metal or a magnet it can also be only an error of that calculation. These values are for the structure as given.", "Through its 4 Se, Ni shares edges with 2 Fe, and corners with 8 Ni (Ni–Se–Ni 109°). Through its 4 Se, Fe shares edges with 6 Ni.", "The relaxed crystal is itself among the listed phases, one from OQMD."]}, "run_times": {"relaxation_and_ground_state": ["The learned potential PET-OMat, first guess at the structure, which DFT may not use (8 atoms): 9 s on 4 vCPUs (AMD EPYC).", "r²SCAN single point, 3 runs (8 atoms, spin-polarised): from 58 s to 4.0 min (both of those: 250 k-points, light settings) on 4 vCPUs (AMD EPYC), summing to 6.4 min.", "r²SCAN single point (16 atoms, 216 k-points, spin-polarised, light settings): 50 s on 16 vCPUs (AMD EPYC).", "r²SCAN relaxation (8 atoms, 256 k-points, spin-polarised, 5 steps): 29 s on 4 vCPUs (AMD EPYC).", "r²SCAN relaxation (16 atoms, 128 k-points, spin-polarised, 5 steps): 46 s on 16 vCPUs (AMD EPYC).", "r²SCAN single point, 16 runs (8 atoms): from 10 s (250 k-points, light settings) to 35 s (9×9×9 k-mesh, spin-polarised) on 4 vCPUs (AMD EPYC), summing to 5.1 min.", "r²SCAN single point, 3 runs (16 atoms, spin-polarised): from 13 s (5×5×5 k-mesh, light settings) to 44 s (432 k-points) on 16 vCPUs (AMD EPYC), summing to 95 s.", "r²SCAN single point with band energies (8 atoms, 864 k-points, bands at 68 k-points, spin-polarised): 38 s on 16 vCPUs (Intel Xeon).", "r²SCAN single point with band energies (8 atoms, 864 k-points, bands at 13 k-points, spin-polarised): 35 s on 4 vCPUs (AMD EPYC).", "Together these used 1.9 vCPU-hours."]}}